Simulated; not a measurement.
{"formula": "Ti3SiN4", "space_group": "Pm-3m", "property": "vacancy", "of": {"defect": "Ti vacancy", "charge": 0}, "method": {"name": "r²SCAN supercell, relaxed in a fixed cell", "program": "dft", "known_error": "In 25 pure metals the vacancy's energy was 0.3 eV from the measured one on average and up to 1.1 eV off; no alloy or metallic compound was checked, and of magnetic compounds only two oxides, whose O vacancies were 0.3 and 0.9 eV too high."}, "caution": "Some of these results are doubtful; see the notes after them.", "structure": {"cell": {"a": 4.228}, "sites": [["Ti", "3c", 0, 0.5, 0.5], ["Si", "1a", 0, 0, 0], ["N", "1b", 0.5, 0.5, 0.5], ["N", "3d", 0.5, 0, 0]], "relaxed_in": "r²SCAN", "starting_structure": "an ordered model of a disordered alloy, made by putting other elements into a structure from the Materials Project or the Crystallography Open Database and relaxing it with the learned potential PET-OMat"}, "values": {"formation_energy_with_its_atom_put_in_its_element_eV": null, "element_as": null, "change_of_net_moment_muB": null}, "ground_state": {"method": "r²SCAN", "program": "dft", "energy_above_hull_meV_per_atom": 467, "magnetic_order": "antiferromagnetic", "kind_of_order_is_decided_in_this_method": false}, "notes_on_the_results": {"notes": ["Another defect let the crystal relax to a form that is 159 meV per atom lower, so the crystal is unstable at 0 K, and these numbers are for the undistorted form.", "Its energy isn't settled. The supercell's run with the atom put back didn't finish, so it isn't known how much the crystal itself gains by distorting. Of the 39 atoms over 5.2 Å away, it moves 2 by more than the 0.5 Å that is allowed. The largest such move is Si's 0.56 Å, so the supercell may be too small for it, or the crystal unstable. It changes the moments of atoms over 5.2 Å away by up to 0.6 μB, so the supercell has left the crystal's magnetic state. In a supercell of 96 atoms that repeats every 10.4 Å, the calculation gave −15.89 eV for the vacancy, against ω-Ti (space group P6/mmm, lower in r²SCAN than its usual form). The cell's net moment changed by 0.46 μB. A lone vacancy's energy in this crystal may be very different, so nothing here counts as a value. A learned potential (PET-OMat) finds the crystal itself ready to distort, which may be its own error, so DFT started from the undistorted crystal. Other minima weren't looked for, and one may be lower.", "The remaining notes are on the crystal's structure and ground state.", "The magnetic order is undecided, since the lowest states are too close to rank with confidence. Only some starts reach its moments, and DFT often gives such a metal moments that the real one lacks, so this one's may not be real."]}, "run_times": {"this_property": ["The learned potential PET-OMat, relaxations of a supercell with a vacancy (95 atoms, 1 defect position): 39 s on 16 vCPUs (Intel Xeon).", "r²SCAN relaxation in a fixed cell (95 atoms, 3×3×3 k-mesh, spin-polarised, 15 steps): 10 min on 16 vCPUs (AMD EPYC).", "r²SCAN single point, 2 runs (spin-polarised): 27 s (16 atoms, 1,080 k-points) and 13 min (95 atoms, 180 k-points) on 16 vCPUs (AMD EPYC).", "r²SCAN single point (16 atoms, 162 k-points, spin-polarised): 32 s on 4 vCPUs (AMD EPYC).", "r²SCAN relaxation in a fixed cell, with its SCF unconverged (96 atoms, 3×3×3 k-mesh, spin-polarised): 20 min on 16 vCPUs (AMD EPYC).", "r²SCAN relaxation in a fixed cell, unfinished (96 atoms, 3×3×3 k-mesh, spin-polarised): 5.0 h on 32 vCPUs (AMD EPYC).", "Together these used 172 vCPU-hours.", "Its runs, timed or not, include those on the perfect crystal, but not any shared ones behind its element's energy."]}}